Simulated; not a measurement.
{"formula": "Cs3RbHg2Cl8", "space_group": "P-3m1", "property": "band gap", "method": {"name": "HSE06, without phonons or spin–orbit coupling, but for the values that name the coupling", "program": "dft"}, "notes": ["The change that spin–orbit coupling makes to the gap is from HSE06 made self-consistent with it."], "structure": {"cell": {"a": 7.647, "c": 9.994}, "sites": [["Cs", "1a", 0, 0, 0], ["Cs", "2d", "1/3", "2/3", 0.4011], ["Rb", "1b", 0, 0, 0.5], ["Hg", "2d", "1/3", "2/3", 0.8349], ["Cl", "2d", "1/3", "2/3", 0.0736], ["Cl", "6i", 0.1699, 0.8301, 0.7032]], "relaxed_in": "r²SCAN+rVV10", "starting_structure": "a calculated one from the Alexandria database"}, "values": {"band_gap_eV": 4.52, "gap_type": "direct", "valence_top_at": "Γ", "conduction_bottom_at": "Γ", "least_direct_gap_eV": 4.52, "band_gap_with_spin_orbit_eV": 4.46, "least_direct_gap_with_spin_orbit_eV": 4.46}, "ground_state": {"method": "r²SCAN+rVV10", "program": "dft", "energy_above_hull_meV_per_atom": 76, "band_gap_eV": 3.63, "band_gap_with_spin_orbit_eV": 3.57, "magnetic_order": "none"}, "notes_on_the_results": {"on_the_method": {"known_error": "In our tests on ten ionic halides to which it gave 4 to 6 eV, HSE06 was 1.1 to 2.6 eV narrower than the measured band gap."}}, "run_times": {"this_property": ["HSE06 single point with band energies (14 atoms, 18 k-points, bands at 2 k-points): 12 s on 16 vCPUs (AMD EPYC).", "HSE06 single point (14 atoms, 9 k-points): 5 s on 16 vCPUs (AMD EPYC).", "HSE06+SOC single point (14 atoms, 9 k-points): 20 s on 16 vCPUs (AMD EPYC).", "Together these used 9.9 vCPU-minutes."]}}